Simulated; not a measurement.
{"formula": "BiNi2ScO6", "space_group": "R3", "property": "orbital make-up of the electronic states", "method": {"name": "r²SCAN+U (U = 2.4 eV on Ni), with Löwdin's projections of the states", "program": "our DFT code", "known_error": "In our tests on eleven compounds of Cr to Ni, VASP's U, which acts on other orbitals than our DFT code's, gave the d states 1 to 9 points more of the valence edge, in one made the lowest empty state another band's, and moved the d states' centre up by up to 0.4 eV and the anion's p down by up to 0.6 in the five where those were compared, while another choice of orbitals often changes a share by 10 to 60% of itself."}, "notes": ["Our DFT code projects the states on free atoms' orbitals, made orthogonal by Löwdin's method, and our own script averages over energy, so counts and shares are approximate.", "A shell's centre is the mean energy of the middle 80% of its filled states, over all its element's atoms, and its marks are the means around their 10% and 90% points. Its count includes its share of the bonds, so a formally empty shell has one too.", "What a shell has below the lowest energy that is counted, as in the 2s bands of N, O and F, is left out, so its count can be short.", "Energies are from the valence-band top, and states are counted down to −12 eV, or −17 for Bi 6s. A shell may have gaps between its marks, so its centre is a mean and needn't be a level. Weight in a distant band can pull a mark far out, and the centre too.", "The U lowers the filled states of the shell that it acts on and raises the empty ones, so these figures depend on its size.", "The shares of the highest filled and the lowest empty state are means over any states that are degenerate with them. Those within 0.3 eV can differ, since a flatter band nearby can outweigh that state.", "The rest of the states lies in shells that aren't named, such as most elements' outer s, or in no orbital, as between the atoms. Most metals' empty p shells aren't projected on, so their neighbours' counts and shares take in part of that weight.", "The d shell of Sc is wide enough to take in part of the neighbours' states, so its weight in the filled states can be too high.", "These states are calculated without spin–orbit coupling, which would split Bi 6p.", "The remaining notes are on the crystal's structure and ground state.", "In our tests on oxides of divalent Mn or Ni, the gap in r²SCAN with a U was mostly too narrow, by up to 1.8 eV.", "r²SCAN+U can choose the wrong magnetic order, or give one to a crystal that really has none."], "structure": {"cell": {"a": 5.264, "c": 14.206}, "sites": [["Bi", "3a", 0, 0, 0], ["Ni", "3a", 0, 0, 0.2038], ["Ni", "3a", 0, 0, 0.7028], ["Sc", "3a", 0, 0, 0.4963], ["O", "9b", 0.0357, 0.6751, 0.7697], ["O", "9b", 0.0375, 0.3615, 0.2703]], "relaxed_in": "r²SCAN+U (U = 2.4 eV on Ni)", "starting_structure": "a calculated one from the Alexandria database"}, "values": {"filled_shells": {"Bi 6s": {"electrons_per_atom": 1.0, "centre_eV": -9.25, "lower_mark_eV": -9.3, "upper_mark_eV": -6.3}, "Bi 6p": {"electrons_per_atom": 1.1, "centre_eV": -4.61, "lower_mark_eV": -5.6, "upper_mark_eV": -2.2}, "Ni 3d": {"electrons_per_atom": 8.2, "centre_eV": -2.48, "lower_mark_eV": -5.0, "upper_mark_eV": -0.7}, "Sc 3d": {"electrons_per_atom": 1.1, "centre_eV": -3.1, "lower_mark_eV": -5.3, "upper_mark_eV": -1.1}, "O 2p": {"electrons_per_atom": 5.0, "centre_eV": -2.7, "lower_mark_eV": -5.2, "upper_mark_eV": -0.7}}, "shares_within_0.3_eV_of_the_valence_band_top_percent": {"O 2p": 63, "Ni 3d": 33, "Sc 3d": 1, "the rest": 2}, "shares_within_0.3_eV_of_the_conduction_band_bottom_percent": {"O 2p": 50, "Bi 6s": 22, "Ni 3d": 3, "Bi 6p": 2, "Sc 3d": 1, "the rest": 23}, "shares_of_the_highest_filled_state_percent": {"O 2p": 67, "Ni 3d": 30, "Sc 3d": 1, "the rest": 2}, "shares_of_the_lowest_empty_state_percent": {"O 2p": 46, "Bi 6s": 21, "Ni 3d": 2, "Bi 6p": 2, "the rest": 29}}, "ground_state": {"method": "r²SCAN+U", "program": "our DFT code", "energy_above_hull_meV_per_atom": 7, "magnetic_order": "ferrimagnetic"}, "notes_on_the_results": {"notes": ["The remaining notes are on the crystal's structure and ground state.", "Its opposed Ni moments are equal, as in an antiferromagnet, and it counts as ferrimagnetic only because no symmetry relates their sites."]}, "run_times": {"this_property": ["Our DFT code, r²SCAN+U single point with density of states (10 atoms, 6×6×6 k-mesh, 13×13×13 k-mesh for the density of states, spin-polarised): 53 s on 16 vCPUs (AMD EPYC)."]}}